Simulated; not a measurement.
{"formula": "HfS2", "space_group": "P-3m1", "property": "point defect", "of": {"defect": "interstitial S"}, "method": {"name": "r²SCAN+rVV10 supercell at one k-point, searched from several starting structures in PBEsol, corrected for its size, and set against HSE06's band edges, with the energies of the states that are stable or nearly so from a larger supercell of 108 atoms", "program": "VASP 6.6.1, with our DFT code for the band edges and the permittivity, and pydefect 0.10.1 for the correction", "known_error": "This sort of defect wasn't checked systematically, but donors' levels deeper than 0.1 eV were 0.4 eV from measured ones on average, and anion vacancies' 0.6 eV; formation energies were 0.5 eV off for Schottky and Frenkel pairs, nearly all in halides, and a like calculation of neutral oxygen vacancies was 0.8 eV off; those tests had no larger supercell."}, "notes": ["Charges from +2 to −2 were calculated, in a supercell of 54 atoms whose images lie 10.9 Å apart. There, at one mean-value k-point, away from Γ, VASP relaxed 19 defect structures with PBEsol, and then, with r²SCAN+rVV10, the best at each charge that the defect held. A relaxation stops, often at its first step in the second functional, once it is predicted to gain under 4 meV more in the first or 8 meV in the second, and that gain is counted. One that runs out of steps may have up to 50 meV left. The size correction (after Kumagai and Oba) uses a static permittivity of 5 to 36 by axis.", "The remaining notes are on the crystal's structure and ground state.", "The gap in r²SCAN+rVV10 is typically 20 to 30% too narrow, by our tests."], "caution": "Some of these results are doubtful; see the notes after them.", "values": {"host_band_gap_eV": 1.86, "stable_charges": [2, 1, 0], "transition_levels": [{"charges": "+2/+1", "above_valence_band_eV": 0.06, "below_conduction_band_eV": 1.8}, {"charges": "+1/0", "above_valence_band_eV": 0.17, "below_conduction_band_eV": 1.69}], "formation_energy_with_fermi_level_at_valence_band_top_eV": {"+2": 1.41, "+1": 1.47, "0": 1.64, "-1": 4.34, "-2": 5.68}, "formation_energy_with_fermi_level_in_mid_gap_eV": 1.64, "growth_for_these_energies": {"favours_the_defect": "most", "chemical_potentials_from_elements_at_0_K_eV": {"S": -0.15}, "in_equilibrium_with": ["solid HfS₃ from the Materials Project"]}, "opposite_growth": {"chemical_potentials_from_elements_at_0_K_eV": {"S": -1.87}, "in_equilibrium_with": ["solid Hf₅S₈ (structure by analogy)"], "adds_to_formation_energy_eV": 1.71}, "unpaired_electrons": {"+2": 0, "+1": 1, "0": 0}, "capture_of_a_carrier": {"charge_before": 1, "captures": "electron", "zero_phonon_line_eV": 1.69, "relaxation_energy_eV": 1.01, "mean_phonon_energy_meV": null, "huang_rhys_factor": null, "classical_barrier_to_nonradiative_capture_eV": null, "emission_peak_if_radiative_eV": 0.68, "emission_width_at_300_K_eV": 0.54}}, "structure": {"cell": {"a": 3.63, "c": 5.88}, "sites": [["Hf", "1a", 0, 0, 0], ["S", "2d", "1/3", "2/3", 0.2445]], "relaxed_in": "r²SCAN+rVV10", "starting_structure": "a calculated one from the Materials Project"}, "ground_state": {"method": "r²SCAN+rVV10", "program": "our DFT code", "energy_above_hull_meV_per_atom": 0, "magnetic_order": "none"}, "notes_on_the_results": {"notes": ["Aligned by the mean electrostatic potential, HSE06's valence-band top lies 0.30 eV below r²SCAN+rVV10's, and its conduction-band bottom 0.20 eV above r²SCAN+rVV10's, whose gap is 1.35 eV with the supercell's settings. These values leave out spin–orbit coupling, which hardly changes the ground state's gap. Unless it is said below, a deep level stays put while those edges move, so its depth changes by that edge's shift.", "With r²SCAN+rVV10, VASP also relaxed the states that are stable or nearly so in a larger supercell, of 108 atoms whose images lie 13.9 Å apart, and corrected them likewise. That changed their energies by +0.66 eV at +2, +0.01 eV at +1, +0.11 eV at 0, +0.27 eV at −1 and +0.50 eV at −2. The results include those changes, while the structures, the relaxation that follows a capture and any other state's energy are the first cell's. Counting from the valence-band top, the first cell alone gave (+2/0) at 0.39 eV; (0/−2) at 1.82 eV. A still larger cell might move the formation energy by up to as much again, either way.", "No negative state was found to be stable in the gap (though the crossing (0/−2) lies only 0.16 eV inside the conduction band).", "At a charge of 0, it has 1 S at 2.08 Å and 1 Hf at 2.50 Å, and one S atom has moved 1.0 Å away from it. At a charge of +1, with one unpaired electron and 44% of the atoms' spin on one S, it has 1 S at 2.02 Å and 1 Hf at 2.45 Å. At a charge of +2, it has 2 S at 2.03 to 2.16 Å.", "At a charge of −2 it or the atoms near it can rearrange, but the best such structure that was found misses being stable by 0.32 eV where it comes nearest: it has 2 Hf at 2.40 Å and 6 S at 2.85 to 2.90 Å.", "From its element at 0 K, whatever else that would form, it costs 0.15 eV less.", "At a charge of +1 the defect can capture an electron from the conduction-band bottom, which frees 1.69 eV. The atoms then rearrange, by 18.5 amu^½ Å in mass-weighted distance, and give 1.01 eV to phonons, so the emission peaks at 0.68 eV. Of that relaxation, 0.17 eV is the correction for the cell's size, mostly for the ions' polarisation beyond it. The motion and its forces are only those within the cell. An atom moves by 1.5 Å or more, so that distance is too long if a like site lies nearer. By the forces that set off that motion, the phonons' mean energy is 15 meV, and so the Huang–Rhys factor is 67. That makes the band 0.29 eV wide at half its height in the cold, and 0.54 eV at 300 K. The two states' parabolas cross 0.11 eV up, which is the classical barrier to capture without light. Any error in HSE06's gap passes into these energies. One pair of parabolas doesn't describe so long a move, so the phonons' energy, the Huang–Rhys factor and the barrier can't be trusted. In our tests in GaN, this method's emission peaks were 0.15 to 0.9 eV too low.", "At a charge of +2 at least one starting structure didn't settle, or rearranged the whole cell, and is left out. That near the valence-band top, and at so high a charge, (+2/+1) may not lie in the gap at all, given the error of the correction for the cell's size.", "The level (+2/+1) lies inside r²SCAN's own valence band, and would leave the gap if it moved with that edge to HSE06's. The level (+1/0) lies inside r²SCAN's own valence band, and would leave the gap if it moved with that edge to HSE06's. The charge +1 is stable by only 0.06 eV, which is within this method's error, so it may not be stable at all. Each charge's spin was chosen in PBEsol, at a k-point that splits degenerate levels, so a higher one may be the true one. At a charge of +2 the larger supercell changed the energy by far more than is usual, so the two cells may have relaxed to different structures, and the energies and levels there are less sure. Only the nearest neighbours are listed, so longer bonds may be left out.", "The remaining notes are on the crystal's structure and ground state.", "Only estimates put some other structures of this formula higher, so one may still be lower. They rest on stored DFT results in our DFT code's r²SCAN, shifted by a fit to the scale of our DFT code's r²SCAN+rVV10. Only the shift depends on structures that a learned potential relaxed."]}, "run_times": {"this_property": ["Our DFT code, r²SCAN single point, 2 runs (3 atoms): 3 s (196 k-points) and 5 s (700 k-points) on 4 vCPUs (AMD EPYC).", "Our DFT code, r²SCAN single point with band energies, 3 runs (3 atoms): from 4 s (320 k-points, bands at 4 k-points) to 6 s (196 k-points, bands at 119 k-points) on 4 vCPUs (AMD EPYC), summing to 15 s.", "Our DFT code, HSE06 single point with band energies (3 atoms, 288 k-points, bands at 4 k-points): 27 s on 16 vCPUs (AMD EPYC).", "Our DFT code, r²SCAN DFPT Γ-point phonons, permittivity and Born charges with their ground state (3 atoms, 288 k-points, 288-point k-mesh for the density and further k-points of its own for the field's response): 22 s on 4 vCPUs (AMD EPYC).", "pydefect, finite-size charge corrections, 22 runs: 2 to 3 s each on 4 vCPUs, summing to 57 s.", "Its runs, timed or not, include those on the perfect crystal, and any on an element, but not those behind its hull of competing phases."]}}